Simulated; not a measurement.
{"formula": "YPtSb", "space_group": "F-43m", "property": "relaxed structure and ground state", "method": {"name": "PBE+D3", "program": "dft", "in_general": "The crystal is relaxed with density functional theory in a plane-wave PAW code, using PBE+D3, with spin. That is PBE, a GGA functional, with the D3(BJ) correction for dispersion forces. DFT starts from a learned potential's guess (PET-MAD or PET-OMat) where that lies near the starting structure, and from the starting structure too where the guess goes far. A few collinear magnetic orders are tried wherever a moment survives, and the relaxation keeps the starting symmetry unless such an order lowers it. All this is at 0 K, for perfectly ordered crystals, without zero-point energy, spin–orbit coupling or a Hubbard U."}, "structure": {"cell": {"a": 6.539}, "sites": [["Y", "4a", 0, 0, 0], ["Pt", "4c", 0.25, 0.25, 0.25], ["Sb", "4b", 0.5, 0.5, 0.5]], "relaxed_in": "PBE+D3", "starting_structure": "a measured one from the Crystallography Open Database", "before_relaxation": {"space_group": "F-43m", "cell": {"a": 6.516}, "sites": [["Y", "4a", 0, 0, 0], ["Pt", "4c", 0.25, 0.25, 0.25], ["Sb", "4b", 0.5, 0.5, 0.5]]}}, "values": {"volume_Å3_per_atom": 23.3, "density_g_per_cm3": 9.64, "formation_energy_eV_per_atom": -1.208, "band_gap_eV": 0.36, "least_direct_gap_eV": 0.36, "magnetic_order": "none"}, "measured": ["Measured at an unlisted temperature: a = 6.516 Å (Proc. Rare Earth Res. Conf., 11th 2, 642, 1974; COD 1537831). The relaxed volume is 1.1% larger."], "notes_on_the_results": {"notes": ["Relaxed YPtSb: space group F-43m, 3 atoms in the primitive cell, 23.30 Å³ per atom, 9.64 g/cm³", "Neighbours: Y has 4 Pt at 2.83 Å and 6 Sb at 3.27 Å. Pt has 4 Sb at 2.83 Å and 4 Y at 2.83 Å. Sb has 4 Pt at 2.83 Å and 6 Y at 3.27 Å.", "Formation energy: −1.208 eV per atom, from hcp Y (space group P6_3/mmc), fcc Pt (space group Fm-3m) and rhombohedral Sb (space group R-3m).", "Magnetism: no moments survive from a start with parallel spins.", "Band gap (PBE+D3): 0.36 eV, direct, at Γ."]}, "run_times": {"this_calculation": ["PBE+D3 single point, 4 runs (3 atoms): from 4 s (8×8×8 k-mesh) to 6 s (5×5×5 k-mesh, spin-polarised) on 4 vCPUs (Intel Xeon), summing to 19 s.", "PBE+D3 relaxation (3 atoms, 7×7×7 k-mesh, 4 steps): 5 s on 4 vCPUs (Intel Xeon).", "PBE+D3 single point with band energies, 3 runs (3 atoms, 7×7×7 k-mesh): from 5 s (bands at 72 k-points) to 6 s (bands at 2 k-points) on 4 vCPUs (Intel Xeon), summing to 17 s.", "s-dftd3, D3 dispersion energies at several volumes (3 atoms): 1 s on 4 vCPUs (AMD EPYC).", "Together these used 2.8 vCPU-minutes."]}}